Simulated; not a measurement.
{"series": "Capture at the (0/-1) level of B_Ge in SiGe, ordered as zinc blende (the real alloy is random), alone and with a neighbouring defect", "what_changes": "the neighbour", "about": "These values are gathered from the members' own records, and the series may have further members that aren't given here. A pair of members is compared in the methods that have both. The methods disagree on it if two put it in opposite orders, each by more than any stated margin, and it's otherwise too close to tell if one is within that margin. Signs are counted likewise. A percentage is null where the mean size is within the margin. Agreement between methods doesn't show that they're right.", "quantities": [{"quantity": "the level above the valence band, in eV", "methods_and_checks": ["DFT, in supercells of 120 to 224 sites, with the screened hybrid HSE06, r²SCAN with 1/ε∞ of exact exchange (DD-r²SCAN), the middle-range hybrid HISS and plain r²SCAN. Each has its own band edges and its own curves, along the line between the two charges' minima. A small v is a vacancy. HSE06's levels passed their lab check, missing 55 measured ones, mostly in Si, Ge and GaN, by 0.13 eV on average (10% of the gap), while HISS's and r²SCAN's failed it. HSE06's differences within a host missed by 0.14 eV, nearly their own mean size, its only three in oxides were about 0.4 eV too shallow, and no gate oxide or silicon nitride was checked."], "members": [{"member": "B_Ge–v_Ge", "note": "Its own record has further notes. The search for starts, in HSE06 or r²SCAN, met a state well under its own lowest B_Ge–v_Ge(0), at this charge or another, in which the host had rearranged further or another defect had formed. That state wasn't taken as a start. The search for starts, in HSE06 or r²SCAN, met a state well under its own lowest B_Ge–v_Ge(-1), at this charge or another, in which the host had rearranged further or another defect had formed. That state wasn't taken as a start.", "DD-r²SCAN": 0.43, "r²SCAN": 0.23}, {"member": "B_Ge–v_Si", "note": "Its own record has further notes.", "HSE06": 0.43, "DD-r²SCAN": 0.38, "HISS": 0.57, "r²SCAN": 0.25}]}, {"quantity": "the mean of the two charges' relaxation energies, in eV", "methods_and_checks": ["DFT, in supercells of 120 to 224 sites, with the screened hybrid HSE06, r²SCAN with 1/ε∞ of exact exchange (DD-r²SCAN), the middle-range hybrid HISS and plain r²SCAN. Each has its own band edges and its own curves, along the line between the two charges' minima. A small v is a vacancy. These missed their lab check: 20 in HSE06, mostly in GaN, were too large by 0.17 eV on average (53% of their mean), as an offset and not a factor, though changes within a host were good to 28%."], "members": [{"member": "B_Ge–v_Ge", "note": "Its own record has further notes. HSE06's, DD-r²SCAN's and r²SCAN's rest on an extended curve.", "HSE06": 0.31, "DD-r²SCAN": 0.3, "r²SCAN": 0.23}, {"member": "B_Ge–v_Si", "note": "Its own record has further notes.", "HSE06": 0.14, "DD-r²SCAN": 0.12, "HISS": 0.15, "r²SCAN": 0.07}], "agreement": {"margin": 0.03, "all methods": {"on_each_member's_sign": {"agree": 2, "disagree": 0}, "on_each_pair's_order": {"agree": 1, "disagree": 0}}, "DD-r²SCAN against HSE06": {"on_each_member's_sign": {"agree": 2, "disagree": 0}, "on_each_pair's_order": {"agree": 1, "disagree": 0}, "mean_difference": -0.015, "mean_absolute_difference_as_percent_of_the_mean_size": 6.7, "mean_absolute_difference_in_changes_between_members_as_percent_of_their_mean_size": 5.9}, "r²SCAN against HSE06": {"on_each_member's_sign": {"agree": 2, "disagree": 0}, "on_each_pair's_order": {"agree": 1, "disagree": 0}, "mean_difference": -0.075, "mean_absolute_difference_as_percent_of_the_mean_size": 33.3, "mean_absolute_difference_in_changes_between_members_as_percent_of_their_mean_size": 5.9}}}, {"quantity": "the classical barrier to capturing a hole, in eV, where the level is in the gap and the curves give one under 2.5", "methods_and_checks": ["DFT, in supercells of 120 to 224 sites, with the screened hybrid HSE06, r²SCAN with 1/ε∞ of exact exchange (DD-r²SCAN), the middle-range hybrid HISS and plain r²SCAN. Each has its own band edges and its own curves, along the line between the two charges' minima. A small v is a vacancy. These missed their lab check: half of 16 in HSE06 were 0.12 to 2.3 eV where the measured activation energy is under 0.09, so a high one doesn't show that the real capture is slow."], "members": [{"member": "B_Ge–v_Ge", "note": "Its own record has further notes. HSE06's, DD-r²SCAN's and r²SCAN's rest on an extended curve.", "HSE06": 0.0, "DD-r²SCAN": 0.01, "r²SCAN": 0.0}, {"member": "B_Ge–v_Si", "note": "Its own record has further notes. HSE06's is 0.2 to 0.4, by where the extension begins. HISS's rests on an extended curve."}]}]}